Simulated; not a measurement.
{"fragment": "SiHCl2", "formula": "SiHCl2", "face": "NbSi₂(10-12)", "about": "Part of a network of reactions for the thermal atomic layer deposition of NbSi2 on itself. The slab was cut from the crystal at rev-vdW-DF2's lattice (a = 4.810, c = 6.607 Å), and is 7.6 Å thick, with its lowest 52% of atoms held and Si outermost. In rev-vdW-DF2 it had the lowest surface energy, by only 1 to 3%, of 24 endings of 6 low-index faces that aren't polar, each in its smallest cell, at chemical potentials midway between those of the film's equilibria with its two neighbouring solids. In rev-vdW-DF2's tests of this slab with Cl, CO and an adatom, a finer k-mesh than the energies' moved an energy of adsorption by up to 0.006 eV (0.5%), a wider cell (where the site was the same) by 0.01 eV (1.0%), and more held layers by 0.03 eV (2.5%), where the percentages are of those energies' mean size.", "method": "Plane-wave PAW DFT. rev-vdW-DF2 made the structures and vibrations, from starts that learned potentials proposed, and r²SCAN+rVV10, optB88-vdW and RPBE are single points on those structures. optB88-vdW is close kin to rev-vdW-DF2, so their agreement shows little, and RPBE has no dispersion, so it binds large fragments too weakly. A star marks what is adsorbed. Each fragment is alone in its cell on a clean face, where a film that grows is crowded and rough. Energies are electronic, with no zero-point energy unless they say so. The slab is Nb27Si60, with its lowest 45 atoms held, in a cell of 1.53 nm² by 25 Å, with a dipole correction. Its k-mesh is 2×2 shifted for structures and 3×3 shifted for energies, which are extrapolated from a Gaussian smearing of 0.2 eV. Each energy had a search for lower electronic states. rev-vdW-DF2's also tested for a magnet, and the other methods have spin only where it found one. Free molecules and solids were relaxed in rev-vdW-DF2 too, in cells and meshes of their own, and each method has one cutoff for them and the slab. Atoms count as bonded within 1.22 times the sum of their covalent radii plus 0.1 Å, and hollows of different stacking aren't told apart. Wavenumbers are with the slab held still, so by the reduced mass the stretch of a bond to one of its atoms is too low, by up to about half where that atom is much the lighter.", "search": "The learned potential PET-MAD relaxed 112 starts, which were made by docking it at random sites. It then tried 64 changes to the lowest. Another learned potential relaxed 144 more starts. DFT relaxed 5 of the proposed structures.", "known_errors": ["Against 9 binding energies of H, O and small molecules on Ru, Rh and Ir, derived from measurements, the mean absolute error was 0.33 eV (29% of the mean size) in rev-vdW-DF2, 0.49 (43%) in r²SCAN+rVV10, 0.33 (29%) in optB88-vdW and 0.29 (25%) in RPBE. In rev-vdW-DF2, all of them were too strong. RPBE's error is mostly that of NH₃ and two alkanes, which it binds too weakly or not at all. In rev-vdW-DF2, 7 differences between them of over 0.2 eV (0.61 on average) were 25% off, and 100% had the right sign. So rev-vdW-DF2 missed our pass mark (0.2 eV and 25%, with differences under 50% off and 85% right in sign). Trends between faces are barely tested. No measured case had a halogen, a precursor or a large ligand, or was on Mo or a compound.", "A random 75 early fragments were searched again, about three times as hard and from another seed. In rev-vdW-DF2 that found a state over 0.1 eV lower (3% of a mean formation energy) in 6 of them, by at most 0.8 eV. The larger ones among them had had about 50 to 65 starts on PET-MAD, where later ones have 112."], "first_starts_that_became_something_else_on_PET-MAD": {"SiHCl* + Cl*": 24, "SiCl2* + H*": 2}, "formation_energy_eV": {"reaction": "2 HCl(g) + SiH4(g) → SiHCl2* + 2.5 H2(g)", "rev-vdW-DF2": -2.49, "r²SCAN+rVV10": -2.58, "optB88-vdW": -2.51, "RPBE": -1.56, "range": "1.02 eV, 45% of their mean size (0.09 eV without RPBE)", "signs": "agree"}, "in_rev-vdW-DF2": {"bonded": "Si to 1 Nb and 1 Si; H to 1 Nb", "bonds_to_the_slab_Å": {"Si2–Si(s)": [2.33], "Si2–Nb(s)": [2.81], "H3–Nb(s)": [2.02]}, "own_bonds_Å": {"Cl1–Si2": 2.07, "Si2–H3": 1.59, "Si2–Cl4": 2.07}, "bader_charge_e": -0.42, "bader_charges_e": {"Cl1": -0.74, "Si2": 1.68, "H3": -0.64, "Cl4": -0.73}, "work_function_eV": {"clean": 4.98, "with_it": 5.05}, "d_band_centre_of_the_bonded_atoms_when_clean_eV": 0.61, "largest_move_of_a_slab_atom_Å": 0.15, "wavenumbers_cm-1": "51 60 61 116 119 197 271 500 522 608 1195 1519", "poses_and_their_eV_above_it_on_the_structures_mesh": [["Si to 1 Nb and 1 Si; H to 1 Nb", 0.0], ["Si to 2 Nb and 1 Si; H to 1 Nb", 0.03], ["Si to 1 Nb and 1 Si; H to 1 Nb", 0.03], ["Si to 2 Nb and 1 Si; H to 1 Nb", 0.05], ["Si to 1 Nb and 1 Si; H to 1 Nb; Cl to 1 Nb", 0.21]], "structure_Å": "Cl1 0.00 0.00 2.40; Si2 1.68 -0.66 1.38; H3 1.20 -2.08 0.86; Cl4 3.05 -1.13 2.86; Nb(s) 1.60 -1.96 -1.11; Si(s) 2.50 0.65 -0.37"}, "run_times": ["a search for a fragment's poses with the learned potential PET-MAD (91 atoms): 457 s on 16 vCPUs (AMD EPYC).", "relaxations with a learned potential, and not DFT (91 atoms): 18 s on one shared H100.", "rev-vdW-DF2 relaxation of a slab, 6 runs (87 to 91 atoms): 33 to 183 s each on 16 vCPUs (AMD EPYC).", "rev-vdW-DF2 single point on a slab, with a search for lower electronic states, 4 runs (87 to 91 atoms): 16 to 299 s each on 16 vCPUs (AMD EPYC).", "r²SCAN+rVV10 single point on a slab, with a search for lower electronic states, 2 runs (87 to 91 atoms): 89 to 177 s each on 16 vCPUs (AMD EPYC).", "optB88-vdW single point on a slab, with a search for lower electronic states, 2 runs (87 to 91 atoms): 48 to 62 s each on 16 vCPUs (AMD EPYC).", "RPBE single point on a slab, with a search for lower electronic states, 2 runs (87 to 91 atoms): 24 to 48 s each on 16 vCPUs (AMD EPYC).", "rev-vdW-DF2 force constants of an adsorbate by finite differences in the DFT code (91 atoms): 455 s on 16 vCPUs (AMD EPYC)."]}